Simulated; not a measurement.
{"formula": "Y3IrB7", "space_group": "Cmcm", "property": "optical response and colour of a metal", "method": {"name": "r²SCAN", "program": "dft", "known_error": "In our tests on 21 metals, its reflectance near 633 nm missed the measured one by 4 percentage points in the median, but by 19 to 28 in copper, TiN and AuAl₂, and in an earlier test by 38 in VN."}, "notes": ["The spectrum is that of independent particles, without local fields or spin–orbit coupling. The free electrons' damping isn't calculated, but taken as 0.1 eV. The transitions between bands are smeared by 0.1 eV, and their lifetimes, which would smooth peaks and dips, are left out.", "A reflectance is a flat surface's at normal incidence, and the colour is that of its mirror reflection in daylight. They and ε are means over polarisations. The film is free-standing and has that mean ε, and the sunlight is AM1.5G. The sphere is far smaller than the wavelength, and a value for a range is a mean over photon energy.", "The lowest plasmon is taken as the first energy at which ε₁ rises through zero with an ε₂ under 2, or under 5 if that zero is sharp. The strongest peak of energy loss can lie far higher. Over 8 eV ε₁ often grazes zero, so the plasmon can be many eV wide, and another zero could have counted. Its energy hasn't been tested against measurement."], "structure": {"cell": {"a": 3.492, "b": 15.758, "c": 9.381}, "sites": [["Y", "4c", 0, 0.2473, 0.25], ["Y", "8f", 0, 0.1068, 0.5599], ["Ir", "4c", 0, 0.0534, 0.25], ["B", "4c", 0, 0.4562, 0.25], ["B", "8f", 0, 0.2729, 0.534], ["B", "8f", 0, 0.3676, 0.6518], ["B", "8f", 0, 0.4794, 0.5969]], "relaxed_in": "r²SCAN", "starting_structure": "a calculated one from the Alexandria database"}, "values": {"unscreened_plasma_energy_of_free_electrons_eV": 2.33, "least_unscreened_plasma_energy_over_polarisations_eV": 2.04, "polarisation_of_plasmon_and_onset": "along a", "lowest_plasmon_eV": 18.51, "interband_onset_eV": null, "reflectance_percent": {"450 nm": 39, "550 nm": 38, "633 nm": 43, "650 nm": 43}, "permittivity_at_633_nm": {"ε1": 7.8, "ε2": 14}, "interband_ε2": {"0.5 eV": 27, "0.75 eV": 29, "1 eV": 23, "1.25 eV": 17, "1.5 eV": 17, "2 eV": 14, "3 eV": 11, "5 eV": 8.7}, "colour_CIELAB": {"L*": 69, "a*": 3, "b*": 1, "C*": 4}, "sunlight_absorbed_by_an_opaque_piece_percent": 55, "daylight_through_a_10_nm_film_percent": 35, "width_of_hyperbolic_range_eV": 0.0, "absorption_of_a_small_sphere_in_water_um2_per_um3": {"400 to 700 nm": 13, "700 to 1350 nm": 6.4}, "mean_interband_ε2_from_800_to_2500_nm": 22}, "ground_state": {"method": "r²SCAN", "program": "dft", "energy_above_hull_meV_per_atom": 53, "magnetic_order": "none"}, "notes_on_the_results": {"notes": ["The free electrons' plasma energy is 2.33 eV (2.7 along a, 2.2 along b and 2.0 along c). The plasmon is given for light polarised along a, where the crystal conducts best. That polarisation's ε₁ first rises through zero at 0.67 eV, but with an ε₂ of 19 that is too damped to count as a plasmon. The lowest zero that is sharp, or has little loss, is the plasmon at 18.51 eV.", "Up to 8 eV, the mean ε₂ of the transitions between bands has a local peak of 13 at 3.6 eV. For light polarised along a, the ε₂ of the transitions between bands is already over 1 at 0.3 eV, the lowest energy that is looked at, so no onset is given. A clear window, in which it stays under 1 just above the plasmon, is looked for only where the plasmon lies under 5 eV.", "At 633 nm, depending on the polarisation, it reflects 43% along a, 44% along b and 42% along c, a contrast of 2 points.", "The absorption of a small sphere of it in water has no strong, clear peak between 0.5 and 5 eV, but rises to 41 μm² per μm³ by 5 eV. The sphere's plasmon needs ε₁ near −3.5 and a small ε₂.", "From 5.33 eV to 7.01 eV, ε₁ is negative for one polarisation and positive for another, and that is the widest of several such stretches. But to count as hyperbolic it has to be larger in size than ε₂ in both, and no such range is 0.05 eV wide. Within that stretch it comes nearest at 6.04 eV, where ε is −1.1 + 8.4i along a, 2.4 + 7.3i along b and 3.0 + 7.7i along c."]}, "run_times": {"this_property": ["r²SCAN single point with independent-particle optics (22 atoms, 240 k-points, 120-point k-mesh for the optics, 197 bands, k·p interpolation between the k-points): 45 s on 16 vCPUs (AMD EPYC)."]}}